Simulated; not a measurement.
{"formula": "CaCu8P4", "space_group": "I4/m", "property": "relaxed structure and formation energy", "method": {"name": "r²SCAN", "program": "dft", "known_error": "On compounds other than oxides and halides in our tests, it missed measured formation enthalpies by 0.06 eV per atom and volumes by 1.6% on average. Its competing phases and elements may have used any of our builds. Put on one zero, their energies agreed within 0.13 meV per atom in nine of ten, but about one magnetic run in fifty ended in another state."}, "notes": ["A learned potential took the relaxation's first steps, and DFT finished it. No distortion of lower symmetry was looked for, except any that an order of spins or orbitals brings, so the crystal may be unstable against one.", "The hull is built from a list of measured and predicted phases of these elements, in the same method. Most of those were relaxed by a learned potential and then loosely by DFT, which in a few left the potential's cell as it was.", "In our tests the cohesive energies of 22 transition metals missed by 0.4 eV per atom on average, and a compound carries its elements' errors in proportion.", "The states at the Fermi level are averaged over about 0.1 eV.", "A label such as Cu1 counts that element's sites, in the structure's order.", "The formation energy is relative to fcc Ca, fcc Cu and black P (measured enthalpies usually start from red P or else from white P, which lies higher).", "Our list of phases has no other structure of this formula, so none was compared."], "caution": "Some of these results are doubtful; see the notes after them.", "values": {"formation_energy_eV_per_atom": -0.274, "energy_above_hull_meV_per_atom": 59, "cohesive_energy_eV_per_atom": 3.87, "band_gap_eV": 0.0, "states_at_fermi_level_per_eV_per_atom": 0.28, "unenhanced_sommerfeld_coefficient_mJ_per_K2_per_mol_of_atoms": 0.67, "density_g_per_cm3": 5.9, "volume_Å3_per_atom": 14.56, "magnetic_order": "none", "dimensions_of_bonding": 3, "is_polar": false, "nearest_neighbours_Å": {"Cu–P": 2.24, "Ca–P": 3.27}, "neighbours": {"Ca": "8 P at 3.27 Å [CaP₈ cube]", "Cu1": "3 P (1 at 2.34 and 2 at 2.35 Å) and 8 Cu at 2.46 to 2.72 Å", "Cu2": "4 P (1 at 2.24, 1 at 2.37 and 2 at 2.56 Å) and 5 Cu (1 at 2.46, 2 at 2.56 and 2 at 2.58 Å) [CuP₄ tetrahedron, uneven bonds, angles 95 to 115°]", "P": "7 Cu at 2.24 to 2.56 Å and 2 Ca at 3.27 Å"}, "shortest_distances_of_other_pairs_Å": {"Ca–Cu": 3.67, "Ca–Ca": 3.77}, "lowest_mixture_of_other_formulas": [{"formula": "CaCu4P2", "space_group": "P4_2/mnm", "share_of_atoms": 0.538, "formation_energy_eV_per_atom": -0.514, "structure_is_from": "the Materials Project"}, {"formula": "Cu2P", "space_group": "Fm-3m", "share_of_atoms": 0.462, "formation_energy_eV_per_atom": -0.123, "structure_is_from": "Alexandria"}], "energy_above_that_mixture_meV_per_atom": 59}, "structure": {"cell": {"a": 10.027, "c": 3.766}, "sites": [["Ca", "2a", 0, 0, 0], ["Cu", "8h", 0.0183, 0.3659, 0], ["Cu", "8h", 0.2255, 0.6655, 0], ["P", "8h", 0.2428, 0.4295, 0]], "relaxed_in": "r²SCAN", "before_relaxation": {"source": "a guess, made by putting other elements into another crystal's structure, and relaxing or resizing it with learned potentials", "space_group": "I4/m", "cell": {"a": 10.025, "c": 3.771}, "sites": [["Ca", "2a", 0, 0, 0], ["Cu", "8h", 0.0193, 0.3653, 0], ["Cu", "8h", 0.225, 0.6664, 0], ["P", "8h", 0.2426, 0.4307, 0]]}}, "notes_on_the_results": {"notes": ["In a separate calculation of its elastic constants at 0 K, a strain lowered the structure's energy, so it came out mechanically unstable. These values are for it undistorted.", "Through its 8 P, Ca shares faces with 2 Ca, edges with 16 Cu, and corners with 24 Cu. Through its 3 P, Cu1 shares edges with 1 Ca and 3 Cu, and corners with 4 Ca and 12 Cu (Cu–P–Cu 70 to 133°). Through its 4 P, Cu2 shares edges with 3 Ca and 5 Cu, and corners with 2 Ca and 14 Cu (Cu–P–Cu 95 to 160°).", "The relaxed crystal is itself among the listed phases, one built by analogy with a form of BaCu₈P₄.", "No lower state came from starting with parallel spins."]}, "run_times": {"relaxation_and_ground_state": ["The learned potential PET-MAD, first guess at the structure, which DFT may not use (13 atoms): 10 s on 4 vCPUs (AMD EPYC).", "r²SCAN single point, 4 runs (13 atoms): from 14 s (48 k-points, spin-polarised) to 23 s (160 k-points, spin-polarised, light settings) on 4 vCPUs (Intel Xeon), summing to 75 s.", "r²SCAN single point (13 atoms, 648 k-points): 11 s on 16 vCPUs (Intel Xeon).", "r²SCAN relaxation (13 atoms, 192 k-points, 4 steps): 13 s on 16 vCPUs (Intel Xeon).", "r²SCAN single point with band energies (13 atoms, 324 k-points, bands at 195 k-points): 13 s on 16 vCPUs (AMD EPYC).", "Together these used 16 vCPU-minutes."]}}